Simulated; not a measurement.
{"formula": "SrCu2Sn2", "space_group": "I4/mmm", "property": "Mössbauer parameters", "of": {"nucleus": "119Sn"}, "method": {"name": "r²SCAN", "program": "dft", "known_error": "In our tests its isomer shifts missed 27 measured ones by 0.12 mm/s on average, and its splittings were typically a quarter off, and too large for tin(II)."}, "notes": ["The parameters are for atoms at rest. Velocities are for the γ ray of 23.87 keV. The splitting has the sign of eQVzz, for the excited level's tabulated quadrupole moment Q of −132 mb (Stone, IAEA, INDC(NDS)-0833, 2021).", "The isomer shift is against CaSnO₃ or SnO₂, from the density at the nucleus by a straight line that is fitted to the measured shifts of 27 sites. How well it ranks similar crystals hasn't been tested.", "Spin–orbit coupling is left out, which can move the gradients at and beside Sn. In our tests it moved some heavy elements' by next to nothing, and Bi's in Bi₂Se₃ by over half."], "values": {"sites": {"Sn": {"isomer_shift_mm_per_s": 1.88, "quadrupole_splitting_mm_per_s": -0.94, "Vzz_1e21_V_per_m2": 11.4, "asymmetry": 0, "Vzz_axis": "along c (towards a neighbouring Sn)"}}}, "structure": {"cell": {"a": 4.523, "c": 10.979}, "sites": [["Sr", "2a", 0, 0, 0], ["Cu", "4d", 0, 0.5, 0.25], ["Sn", "4e", 0, 0, 0.3674]], "relaxed_in": "r²SCAN", "starting_structure": "a calculated one from the Open Quantum Materials Database"}, "ground_state": {"method": "r²SCAN", "program": "dft", "energy_above_hull_meV_per_atom": 25, "magnetic_order": "none"}, "notes_on_the_results": {"notes": ["By Löwdin's projections, Sn's valence shell holds 1.42 s and 3.15 p electrons, of which the p orbital along the axis of Vzz holds 0.91 electrons, and the two across it 1.12 each on average. These counts move charge from anions to cations, so they compare only between sites with like neighbours, and to about 0.03 electron. In our tests such counts followed large changes of a gradient, but not always those of about 10%. In a few test crystals an s electron was worth about +3.6 mm/s of shift, and a p electron −0.4.", "The remaining notes are on the crystal's structure and ground state.", "The crystal lies 25 meV per atom above another structure of this formula, one from the Materials Project in space group C2/m."]}, "run_times": {"this_property": ["r²SCAN single point with electric field gradients (5 atoms, 3,888 k-points): 15 s on 16 vCPUs (Intel Xeon).", "r²SCAN single point with electric field gradients (5 atoms, 1,600 k-points): 38 s on 4 vCPUs (Intel Xeon).", "r²SCAN single point (5 atoms, 864 k-points): 34 s on 4 vCPUs (Intel Xeon).", "Together these used 8.8 vCPU-minutes."]}}